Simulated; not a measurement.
{"formula": "BaHgPdF6", "space_group": "C2", "property": "orbital make-up of the electronic states", "method": {"name": "r²SCAN, with Löwdin's projections of the states", "program": "our DFT code", "known_error": "In our tests on 61 crystals, our DFT code and VASP agreed within 0.05 eV on a centre and 1 point on a share nine times in ten, but another choice of orbitals often changes a share by 10 to 60% of itself, and typically moves a centre by 0.1 eV, or by 0.3 for an early metal's d and 0.7 for a metal's p."}, "notes": ["Our DFT code projects the states on free atoms' orbitals, made orthogonal by Löwdin's method, and our own script averages over energy, so counts and shares are approximate.", "A shell's centre is the mean energy of the middle 80% of its filled states, over all its element's atoms, and its marks are the means around their 10% and 90% points. Its count includes its share of the bonds, so a formally empty shell has one too.", "What a shell has below the lowest energy that is counted, as in the 2s bands of N, O and F, is left out, so its count can be short.", "Energies are from the valence-band top, and states are counted down to −12 eV, or −17 for Ba 5p and Hg 5d. A shell may have gaps between its marks, so its centre is a mean and needn't be a level. Weight in a distant band can pull a mark far out, and the centre too.", "The shares of the highest filled and the lowest empty state are means over any states that are degenerate with them. Those within 0.3 eV can differ, since a flatter band nearby can outweigh that state.", "The rest of the states lies in shells that aren't named, such as most elements' outer s, or in no orbital, as between the atoms. Most metals' empty p shells aren't projected on, so their neighbours' counts and shares take in part of that weight.", "The empty d shell of Ba is projected on for the shares, and not for the counts.", "The d shell of Ba is wide enough to take in part of the neighbours' states, so its weight in the filled states can be too high.", "These states are calculated without spin–orbit coupling, which would split Ba 5p and Hg 5d.", "The remaining notes are on the crystal's structure and ground state.", "In our tests on compounds of Rh, Ir, Pd, Pt or Au with oxygen or a halogen, the gap in r²SCAN was typically 30 to 50% narrower than HSE06's, which may itself be too wide."], "values": {"filled_shells": {"Ba 5p": {"electrons_per_atom": 6.0, "centre_eV": -10.4, "lower_mark_eV": -10.5, "upper_mark_eV": -9.4}, "Hg 5d": {"electrons_per_atom": 9.8, "centre_eV": -5.5, "lower_mark_eV": -6.6, "upper_mark_eV": -2.8}, "Pd 4d": {"electrons_per_atom": 8.4, "centre_eV": -1.88, "lower_mark_eV": -5.4, "upper_mark_eV": -0.3}, "F 2p": {"electrons_per_atom": 5.7, "centre_eV": -3.42, "lower_mark_eV": -5.6, "upper_mark_eV": -1.7}}, "shares_within_0.3_eV_of_the_valence_band_top_percent": {"Pd 4d": 52, "F 2p": 28, "Hg 5d": 14, "the rest": 6}, "shares_within_0.3_eV_of_the_conduction_band_bottom_percent": {"Pd 4d": 48, "F 2p": 33, "Ba 5d": 2, "Hg 5d": 2, "the rest": 16}, "shares_of_the_highest_filled_state_percent": {"Pd 4d": 50, "F 2p": 25, "Hg 5d": 17, "the rest": 8}, "shares_of_the_lowest_empty_state_percent": {"Pd 4d": 38, "F 2p": 29, "Ba 5d": 3, "Hg 5d": 3, "the rest": 26}}, "structure": {"cell": {"a": 8.087, "b": 5.692, "c": 7.687, "beta": 120.31}, "sites": [["Ba", "2a", 0, 0, 0], ["Hg", "2b", 0, 0.2996, 0.5], ["Pd", "2b", 0, 0.8005, 0.5], ["F", "4c", 0.126, 0.2969, 0.8115], ["F", "4c", 0.1521, 0.8063, 0.368], ["F", "4c", 0.2263, 0.8004, 0.7675]], "relaxed_in": "r²SCAN", "starting_structure": "a calculated one from the Alexandria database"}, "ground_state": {"method": "r²SCAN", "program": "our DFT code", "energy_above_hull_meV_per_atom": 29, "magnetic_order": "none"}, "notes_on_the_results": {"notes": ["The highest energy at which Ba 5p holds most of the states is −10.28 eV, and the next band begins 3.50 eV above that.", "The remaining notes are on the crystal's structure and ground state.", "The crystal's relaxation began in space group P1 with 9 atoms in the primitive cell, and ended within 0.03 Å of the higher symmetry of space group C2."]}, "run_times": {"this_property": ["Our DFT code, r²SCAN single point with density of states, 2 runs (9 atoms, 144 k-points, 1,521-point k-mesh for the density of states): 76 s each on 16 vCPUs (Intel Xeon).", "Of these, the runs added for the analysis of the shells (methods run: r²SCAN) used 20 vCPU-minutes.", "Of these, the runs added for the analysis of the band edges (methods run: r²SCAN) used 20 vCPU-minutes.", "A calculation may also rest on runs that weren't added for it."]}}